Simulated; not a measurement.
{"formula": "Ag2Br2Cl", "space_group": "C2/m", "property": "relaxed structure and formation energy", "method": {"name": "r²SCAN+rVV10", "program": "dft"}, "notes": ["A learned potential took the relaxation's first steps, and DFT finished it. No distortion of lower symmetry was looked for, except any that an order of spins or orbitals brings, so the crystal may be unstable against one.", "The hull is built from a list of measured and predicted phases of these elements, in the same method. Most of those were relaxed by a learned potential and then loosely by DFT, which in a few left the potential's cell as it was.", "In our tests the cohesive energies of 22 transition metals missed by 0.4 eV per atom on average, and a compound carries its elements' errors in proportion.", "The states at the Fermi level are averaged over about 0.1 eV.", "A label such as Ag1 counts that element's sites, in the structure's order.", "The formation energy is relative to fcc Ag, solid Br₂ and Cl₂ molecules.", "Our list of phases has no other structure of this formula, so none was compared."], "caution": "Some of these results are doubtful; see the notes after them.", "structure": {"cell": {"a": 13.172, "b": 5.45, "c": 7.828, "beta": 117.16}, "sites": [["Ag", "4i", 0.0018, 0, 0.2332], ["Ag", "4i", 0.3318, 0, 0.4037], ["Br", "4i", 0.1694, 0, 0.591], ["Br", "4i", 0.4974, 0, 0.2432], ["Cl", "4i", 0.1631, 0, 0.0877]], "relaxed_in": "r²SCAN+rVV10", "before_relaxation": {"source": "a calculated one from the Alexandria database", "space_group": "C2/m", "cell": {"a": 14.352, "b": 5.454, "c": 8.527, "beta": 122.29}, "sites": [["Ag", "4i", 0.006, 0, 0.2288], ["Ag", "4i", 0.3324, 0, 0.3997], ["Br", "4i", 0.1683, 0, 0.5837], ["Br", "4i", 0.4929, 0, 0.2554], ["Cl", "4i", 0.1545, 0, 0.0968]]}}, "values": {"formation_energy_eV_per_atom": -0.457, "energy_above_hull_meV_per_atom": 8, "cohesive_energy_eV_per_atom": 2.58, "band_gap_eV": 0.0, "states_at_fermi_level_per_eV_per_atom": 0.35, "unenhanced_sommerfeld_coefficient_mJ_per_K2_per_mol_of_atoms": 0.83, "density_g_per_cm3": 5.46, "volume_Å3_per_atom": 25.0, "magnetic_order": "none", "dimensions_of_bonding": 3, "is_polar": false, "nearest_neighbours_Å": {"Ag–Cl": 2.46, "Ag–Br": 2.65}, "neighbours": {"Ag1": "2 Cl at 2.46 and 2.83 Å and 4 Br (1 at 2.66, 2 at 2.73 and 1 at 3.13 Å) [AgCl₂Br₄ octahedron, uneven bonds, angles 87 to 94°]", "Ag2": "1 Cl at 2.46 Å and 5 Br at 2.65 to 3.10 Å [AgClBr₅ octahedron, uneven bonds, angles 87 to 94°]", "Br1": "5 Ag (3 at 2.66 to 2.73 and 2 at 3.10 to 3.13 Å)", "Br2": "4 Ag (1 at 2.65, 2 at 2.73 and 1 at 2.97 Å)", "Cl": "3 Ag (2 at 2.46 and 1 at 2.83 Å, the nearest two 178° apart)"}, "shortest_distances_of_other_pairs_Å": {"Ag–Ag": 3.63}, "lowest_mixture_of_other_formulas": [{"formula": "Ag3Br2Cl2", "space_group": "P-1", "share_of_atoms": 0.7, "formation_energy_eV_per_atom": -0.531, "structure_is_from": "OQMD"}, {"formula": "Ag3Br4", "space_group": "C2/m", "share_of_atoms": 0.233, "formation_energy_eV_per_atom": -0.397, "structure_is_by_analogy": true}, {"formula": "Br2", "share_of_atoms": 0.067}], "energy_above_that_mixture_meV_per_atom": 8}, "notes_on_the_results": {"notes": ["Through its 4 Br and 2 Cl, Ag1 shares edges with 7 Ag, and corners with 4 Ag (Ag–Cl/Br–Ag 175 to 178°). Through its 5 Br and 1 Cl, Ag2 shares edges with 8 Ag, and corners with 4 Ag (Ag–Cl/Br–Ag 178°).", "No lower state came from starting with parallel or opposed spins.", "By the formula's charges, there are holes on its Ag or its anions, which r²SCAN+rVV10 may spread too far. So the real crystal may have moments or a gap, as most other salts with such holes do in our calculations."], "on_the_method": {"known_error": "On compounds with a large volume per atom in our tests, it missed measured formation enthalpies by 0.06 eV per atom and volumes by 1.7% on average. Its competing phases and elements may have used any of our builds. Put on one zero, their energies agreed within 0.13 meV per atom in nine of ten, but about one magnetic run in fifty ended in another state."}}, "run_times": {"relaxation_and_ground_state": ["The learned potential PET-MAD, first guess at the structure, which DFT may not use (10 atoms): 18 s on 4 vCPUs (AMD EPYC).", "r²SCAN+rVV10 single point, 8 runs (10 atoms): from 8 s to 43 s (both of those: 72 k-points, spin-polarised, light settings) on 4 vCPUs, summing to 2.8 min.", "r²SCAN+rVV10 single point, 4 runs: from 6 s to 13 s (both of those: 20 atoms, 36 k-points, spin-polarised, light settings) on 16 vCPUs, summing to 39 s.", "r²SCAN+rVV10 relaxation (10 atoms, 160 k-points, 7 steps): 12 s on 16 vCPUs (AMD EPYC).", "r²SCAN+rVV10 single point with band energies (10 atoms, 200 k-points, bands at 258 k-points): 8 s on 16 vCPUs (AMD EPYC).", "Together these used 28 vCPU-minutes."]}}